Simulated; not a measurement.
{"step": "Ir(C2H4)2(Cp)* → Ir(cyclo[CCHCHCHCH])(C2H4)2* + H*", "covered_by": "O*, 8 in the cell, or 5.0 a nm²", "abbreviations": {"Cp": "cyclopentadienyl, C5H5"}, "face": "Ir(111)", "about": "Part of a network of reactions for the thermal atomic layer deposition of Ir on itself. The slab was cut from the crystal at rev-vdW-DF2's lattice (a = 3.859 Å), and is 11.1 Å thick, with its lowest 67% of atoms held. In rev-vdW-DF2's tests of this slab with Cl, CO and an adatom, a finer k-mesh than the energies' moved an energy of adsorption by up to 0.02 eV (1.0%), a wider cell (where the site was the same) by 0.05 eV (2.3%), and more held layers by 0.06 eV (2.9%), where the percentages are of those energies' mean size.", "method": "Plane-wave PAW DFT in our DFT code. rev-vdW-DF2 made the structures and vibrations, from starts that learned potentials proposed, and r²SCAN+rVV10, optB88-vdW and RPBE are single points on those structures. optB88-vdW is close kin to rev-vdW-DF2, so their agreement shows little. RPBE has no dispersion, so it binds large fragments too weakly, to the slab and to each other. A star marks what is adsorbed. Energies are electronic, with no zero-point energy unless they say so. PET-MAD ran with D3 dispersion. The slab is Ir150, with its lowest 100 atoms held, in a cell of 1.61 nm² by 32.5 Å, with a dipole correction. Its k-mesh is 2×2 shifted for structures and 3×3 shifted for energies, which are extrapolated from a Gaussian smearing of 0.2 eV. Each energy had a search for lower electronic states. rev-vdW-DF2's also tested for a magnet, and the other methods have spin only where it found one. In a bond or a structure the slab's atoms are marked (s) and the layer's (l), and z is from the slab's highest atom under the layer alone. Atoms count as bonded within 1.22 times the sum of their covalent radii plus 0.1 Å, and hollows of different stacking aren't told apart. Wavenumbers are with the slab held still, so by the reduced mass the stretch of a bond to one of its atoms is too low, by up to about half where that atom is much the lighter. The layer is held still too, so the stretch of a heavy atom's bond to one of its light atoms can be several times too low. The layer's copies are spectators, and whatever the equation names is added to them. Every structure has that same count, which stay whole on the slab but are arranged anew, and its energy is taken against the layer alone, as its own search arranged it, which needn't be the lowest way. What is added can squeeze the spectators into the rest of a small cell, which can cost more than on a wide face at this coverage. Only a metal atom that is added, bare or in a complex, may bond to spectators, and not if one of its ligands is their like. Any other bond to one counts as another species, and so as another step. Whether such a layer would form, or last at a process's temperature, isn't tested here. Each reactant and product is at its lowest found, in a cell of its own with the whole layer. But Ir(C2H4)2(Cp)* was sought by landing the free molecule, so a lower form may lie behind a barrier. A path may pass through such a form, and the values still count from the given one.", "the_layer_alone_in_rev-vdW-DF2": {"copies_by_their_bonds": {"O to 3 Ir": 8}}, "search": "The learned potential PET-MAD began 18 scans and 40 guesses with the bonds half made, tried tops in 64 further arrangements of the spectators, and refined the lowest. DFT tried 4 of its lowest paths, and a lower one may exist. Moves between sites, of the spectators too, are taken to be faster than the step.", "known_errors": ["Against 15 barriers of small molecules on Ru, Rh, Ir and NiAl, derived from measurements (three are those of functionals that match molecular beams, one of them RPBE), the mean absolute error was 0.41 eV (46% of the mean size) in rev-vdW-DF2, 0.50 (55%) in r²SCAN+rVV10, 0.35 (39%) in optB88-vdW and 0.16 (18%) in RPBE. On average rev-vdW-DF2 put the 7 from the gas 0.56 eV (77%) too low, the 5 splittings on the surface 0.29 eV (31%) too low and the 3 recombinations 0.28 eV (22%) too high. In rev-vdW-DF2, 29 differences between them of over 0.2 eV (0.87 on average) were 58% off, and 86% had the right sign. So rev-vdW-DF2 missed our pass mark (0.2 eV and 25%, with differences under 50% off and 85% right in sign). RPBE met it. Trends between faces are barely tested. No measured case had a halogen, a precursor or a large ligand, or was on Mo or a silicide.", "In all 26 whole reactions that were checked against tabulated enthalpies (of metal halides, carbonyls and RuO₄), all four methods put the way from the gaseous precursor to the film too far uphill, by a mean 1.6 to 1.9 eV a molecule (47% to 57% of the mean size). Their spread doesn't show this error, and how it's shared among the steps is unknown.", "That check is of clean faces. Among spectators only two values were checked, water's binding among O on Ru and CO's barrier to burning among O on Rh (with 0.44 of a layer, against the measured 0.5), and the mean absolute error was 0.18 eV (20% of the mean size) in rev-vdW-DF2, 0.33 (37%) in r²SCAN+rVV10, 0.18 (21%) in optB88-vdW and 0.27 (30%) in RPBE. These are too few for a pass.", "A lower arrangement may exist. A fragment that is no step's reactant has seldom had such a start.", "Of 161 random states and tops on covered faces, a search twice as long from another seed found one lower by over 0.1 eV for 29 (18%), by 1.12 eV at most, and only a higher one for 25. It found one for 1 of the 2 that had none.", "In 14 random cases with no spin in the narrower cells, VASP's r²SCAN+rVV10 gave the saddles' heights over their two ends within 0.008 eV of this program's on average (1.0% of their mean size), and 0.04 eV at worst."], "outcome": "On the lowest proposed path DFT found no saddle, and its start relaxed straight to the products. The top is no stationary point: DFT relaxed it with its reacting coordinates held where PET-MAD's path was highest, and with springs on any other bond within the adsorbate that was about to part.", "top_above_the_reactants_eV": {"covered": {"rev-vdW-DF2": 0.17, "r²SCAN+rVV10": 0.08, "optB88-vdW": 0.24, "RPBE": 0.68, "range": "0.60 eV, 205% of their mean size (0.16 eV without RPBE)"}}, "top_above_the_free_molecule_eV": {"covered": {"rev-vdW-DF2": -0.92, "r²SCAN+rVV10": -1.31, "optB88-vdW": -0.96, "RPBE": 0.94, "range": "2.25 eV, 218% of their mean size (0.39 eV without RPBE)", "signs": "differ, but only by RPBE's"}}, "rates": {"about": "By transition-state theory, at kT/h over the highest in free energy of the top and the two sides, with no tunnelling, diffusion or count of equivalent paths. Where two fragments meet, a constant is per site, and is to be multiplied by both coverages. The adsorbate's atoms vibrate harmonically on a rigid slab, with imaginary modes and those under 50 cm⁻¹ raised to that, which understates the entropy of what is loosely bound. They leave out the layer's own vibrations and the entropy of its arrangements. The products apart have no energy here, so no rise to them is counted.", "°C": [200, 300, 400], "forward": {"rev-vdW-DF2_zero_point_change_to_the_top_eV": -0.17, "rev-vdW-DF2_prefactor_over_the_top_at_300_°C_per_s": "1.2e+12", "log10_rate_constant_per_s": {"rev-vdW-DF2": [12.0, 12.0, 12.1], "r²SCAN+rVV10": [12.9, 12.8, 12.7], "optB88-vdW": [11.2, 11.4, 11.5], "RPBE": [6.6, 7.6, 8.3], "range": [6.3, 5.2, 4.4], "range_without_RPBE": [1.7, 1.4, 1.2]}}, "from_the_gas": {"about": "Of an ideal gas that is trapped at every collision, and then either leaves or takes this step, on 15 sites a nm². It assumes a free way to where the path begins, which may be a ready hole in the layer, so the real chance may be orders of magnitude lower.", "collisions_per_site_and_s_at_10_Pa": [4600.0, 4100.0, 3800.0], "log10_chance_per_collision_if_the_way_in_is_free": {"rev-vdW-DF2": [0.0, 0.0, 0.0], "r²SCAN+rVV10": [0.0, 0.0, 0.0], "optB88-vdW": [0.0, 0.0, 0.0], "RPBE": [-14.8, -13.1, -11.9], "range": [14.8, 13.1, 11.9], "range_without_RPBE": [0.0, 0.0, 0.0]}}}, "in_rev-vdW-DF2": {"apart": {"Ir(C2H4)2(Cp)*": "C to 1 Ir", "H*": "H to 1 Ir"}, "along_the_path": {"top": {"eV_against_the_top_on_the_structures_mesh": 0.0, "parting_C20–H21_Å": 1.45, "bonded": "C to 1 Ir"}, "after": {"eV_against_the_top_on_the_structures_mesh": -0.81, "parting_C20–H21_Å": 2.65, "bonded": "C to 1 Ir; H to 1 Ir"}}, "at_the_top": {"bonds_to_the_slab_Å": {"C20–Ir(s)": [2.07]}, "own_bonds_Å": {"Ir1–C2": 2.15, "Ir1–C5": 2.15, "C2–C5": 1.42, "Ir1–C8": 2.17, "Ir1–C11": 2.15, "C8–C11": 1.42, "Ir1–C14": 2.3, "Ir1–C16": 2.27, "C14–C16": 1.43, "Ir1–C18": 2.2, "C16–C18": 1.43, "Ir1–C20": 2.27, "C18–C20": 1.47, "Ir1–H21": 1.93, "Ir1–C22": 2.23, "C14–C22": 1.42, "C20–C22": 1.48}, "bader_charge_e": 0.42, "bader_charges_e": {"Ir1": 0.59, "C2": -0.1, "C5": -0.09, "C8": -0.11, "C11": -0.1, "C14": -0.06, "C16": -0.06, "C18": -0.11, "C20": -0.18, "C22": -0.1}, "work_function_eV": {"the_layer_alone": 6.11, "with_it": 4.55}, "wavenumbers_cm-1": "627i 30 34 58 78 99 143 149 164 202 211 227 246 309 337 396 414 419 513 522 555 569 676 765 774 780 808 813 817 820 832 861 893 908 917 920 974 988 991 994 1002 1025 1050 1094 1131 1182 1188 1197 1206 1256 1320 1380 1392 1423 1427 1474 1484 3000 3018 3028 3032 3088 3092 3112 3119 3122 3123 3135 3148", "to_the_nearest_spectators_Å": ["H10–O(l) 2.35", "H19–O(l) 2.47", "H3–O(l) 2.49"], "structure_Å": "Ir1 0.00 0.00 3.52; C2 -0.85 -1.97 3.36; H3 -0.09 -2.75 3.41; H4 -1.51 -2.04 2.50; C5 -1.32 -1.36 4.55; H6 -0.94 -1.66 5.53; H7 -2.33 -0.94 4.57; C8 1.95 -0.93 3.40; H9 1.92 -1.89 2.89; H10 2.68 -0.22 3.00; C11 1.55 -0.84 4.76; H12 1.98 -0.07 5.40; H13 1.22 -1.74 5.28; C14 0.13 2.18 4.25; H15 0.72 2.49 5.11; C16 -1.23 1.75 4.27; H17 -1.87 1.70 5.15; C18 -1.61 1.38 2.94; H19 -2.60 1.05 2.63; C20 -0.49 1.63 2.02; H21 -0.02 0.31 1.62; C22 0.61 2.06 2.91; H23 1.61 2.31 2.58; Ir(s) -0.64 1.86 -0.03; O(l) 3.45 1.13 1.24; O(l) -4.65 1.04 1.24; O(l) 0.72 -3.65 1.23"}}, "notes": ["On the clean face's lowest proposed path DFT found no saddle, as it only falls towards the products, so there is no top to compare.", "In RPBE the reactant lies above the free molecule at this structure, so barriers and rates from that state mean little there."], "doubts": ["The barrier to getting through the layer from the gas has no estimate here, and may be what limits this step."], "run_times": ["a search for a fragment's layers with the learned potential PET-MAD (179 atoms): 2,130 s on 16 vCPUs (AMD EPYC).", "anneals by molecular dynamics, and relaxations with a learned potential, and not DFT (158 atoms): 141 s on one shared H100.", "relaxations with a learned potential, and not DFT (158 atoms): 1 s on one shared H100.", "rev-vdW-DF2 relaxation of a slab in our DFT code, 4 runs (158 atoms): 162 to 243 s each on 16 vCPUs (AMD EPYC).", "a run of our DFT code that needed more memory, 3 runs (158 to 181 atoms): 204 to 309 s each on 16 vCPUs (AMD EPYC).", "rev-vdW-DF2 single point on a slab in our DFT code, with a search for lower electronic states, 3 runs (158 to 181 atoms): 683 to 1,032 s each on 32 vCPUs (AMD EPYC, Intel Xeon).", "a search for a fragment's poses with the learned potential PET-MAD (173 atoms): 1,392 s on 16 vCPUs (AMD EPYC).", "a search for a step's saddles with the learned potential PET-MAD, 2 runs (173 to 181 atoms): 2,636 to 3,372 s each on 16 vCPUs (AMD EPYC, Intel Xeon).", "a search for a fragment's poses among spectators with the learned potential PET-MAD (181 atoms): 775 s on 16 vCPUs (Intel Xeon).", "rev-vdW-DF2 search for a saddle and its ends in our DFT code, with the learned potential PET-MAD choosing the steps (181 atoms): 23,935 s on 16 vCPUs (Intel Xeon).", "r²SCAN+rVV10 single point on a slab in our DFT code, with a search for lower electronic states, 2 runs (158 to 181 atoms): 733 to 1,702 s each on 16 vCPUs (AMD EPYC, Intel Xeon).", "optB88-vdW single point on a slab in our DFT code, with a search for lower electronic states, 2 runs (158 to 181 atoms): 217 to 281 s each on 16 vCPUs (AMD EPYC).", "RPBE single point on a slab in our DFT code, with a search for lower electronic states, 2 runs (158 to 181 atoms): 166 to 353 s each on 16 vCPUs (AMD EPYC, Intel Xeon).", "rev-vdW-DF2 single point on a slab in our DFT code, with a search for lower electronic states (158 atoms): 92 s on 16 vCPUs (AMD EPYC).", "rev-vdW-DF2 force constants of an adsorbate by finite differences in our DFT code, 4 runs (181 atoms): 2,255 to 6,897 s each on 16 vCPUs (AMD EPYC, Intel Xeon)."]}